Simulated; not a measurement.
{"formula": "TiRuRh6", "space_group": "P4/mmm", "property": "magnetic moments under pressure", "method": {"name": "r²SCAN, from cells of slightly less and more volume with the shape and atoms relaxed, at 0 K", "program": "dft", "known_error": "In our tests of r²SCAN on three strongly magnetic metals, the net moment's fall with pressure was within 12% of the measured one in two of them, but three times too small in YFe₂, and in 29 crystals whose d ln m/d ln V was 1 or more, another meta-GGA found no magnetic order in half, and typically differed by a factor of two in the rest."}, "notes": ["The remaining notes are on the crystal's structure and ground state.", "r²SCAN can give a metal moments that are too large, or that the real one lacks, and can choose the wrong order."], "caution": "The crystal's structure or ground state is in some doubt; see the notes after the results.", "values": {"log_moment_slope_with_log_volume": 2.82, "hydrostatic_bulk_modulus_GPa": 266}, "structure": {"cell": {"a": 5.388, "c": 3.822}, "sites": [["Ti", "1a", 0, 0, 0], ["Ru", "1c", 0.5, 0.5, 0], ["Rh", "2f", 0, 0.5, 0], ["Rh", "4k", 0.252, 0.252, 0.5]], "relaxed_in": "r²SCAN", "starting_structure": "a calculated one from the Alexandria database"}, "ground_state": {"method": "r²SCAN", "program": "dft", "energy_above_hull_meV_per_atom": 50, "magnetic_order": "ferromagnetic"}, "notes_on_the_results": {"notes": ["With 2% less and more volume (steps of 0.02 in ln V), and the shape and atoms relaxed, in the same magnetic order, the pressure changes by +5.58 and −5.05 GPa, which is a bulk modulus of 266 GPa. Each 1% of volume changes a by 0.34% and c by 0.32%.", "The integral of the spin density's size, which is 0.22 μB per atom, changes by −5.71% when squeezed and by +5.59% when stretched, so d ln m/d ln V is 2.82. The net moment changes by −0.082 and +0.079 μB per formula unit.", "The remaining notes are on the crystal's structure and ground state.", "The ground state leaves out spin–orbit coupling, which is strong on Ru, and can change or remove the moments, and with them the order and any gap."]}, "run_times": {"this_property": ["r²SCAN relaxation in a fixed cell, 5 runs (8 atoms, 784 k-points, spin-polarised): from 17 s (2 steps) to 29 s (3 steps) on 16 vCPUs (Intel Xeon), summing to 1.8 min."]}}